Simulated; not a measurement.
{"step": "Ru(C2H5)* → Ru(CH3CH)* + H*", "face": "Ru(10-11)", "about": "Part of a network of reactions for the thermal atomic layer deposition of Ru on itself. The slab was cut from the crystal at rev-vdW-DF2's lattice (a = 2.711, c = 4.276 Å), and is 6.5 Å thick, with its lowest 50% of atoms held. In rev-vdW-DF2 its surface energy is 10% above that of the lowest face that was tried, (0001). In rev-vdW-DF2's tests of this slab with Cl, CO and an adatom, a finer k-mesh than the energies' moved an energy of adsorption by up to 0.02 eV (1.0%), a wider cell (where the site was the same) by 0.008 eV (0.4%), and more held layers by 0.09 eV (4.8%), where the percentages are of those energies' mean size.", "method": "Plane-wave PAW DFT in our DFT code. rev-vdW-DF2 made the structures and vibrations, from starts that learned potentials proposed, and r²SCAN+rVV10, optB88-vdW and RPBE are single points on those structures. optB88-vdW is close kin to rev-vdW-DF2, so their agreement shows little, and RPBE has no dispersion, so it binds large fragments too weakly. A star marks what is adsorbed. Each fragment is alone in its cell on a clean face, where a film that grows is crowded and rough. Energies are electronic, with no zero-point energy unless they say so. The slab is Ru56, with its lowest 28 atoms held, in a cell of 0.93 nm² by 25 Å, with a dipole correction. Its k-mesh is 2×2 shifted for structures and 3×3 for energies, which are extrapolated from a Gaussian smearing of 0.2 eV. Each energy had a search for lower electronic states. rev-vdW-DF2's also tested for a magnet, and the other methods have spin only where it found one. Wavenumbers are with the slab held still, so by the reduced mass the stretch of a bond to one of its atoms is too low, by up to about half where that atom is much the lighter. Reactants and products are each at their lowest found, and apart, from runs that aren't among those timed here. Atoms count as bonded within 1.22 times the sum of their covalent radii plus 0.1 Å, and hollows of different stacking aren't told apart.", "search": "The learned potential PET-MAD began 18 scans and 40 guesses with the bonds half made, and refined the lowest, which it also tried at 24 other places. Another learned potential climbed from 32 copies of the lowest tops. DFT tried 4 of the lowest paths, and a lower one may exist. Moves between sites and conformers are taken to be faster than the step. One calculator jumped between all these structures, which is the likely cause of any warning on its trajectory's energy.", "known_errors": ["Against 15 barriers of small molecules on Ru, Rh, Ir and NiAl, derived from measurements (three are those of functionals that match molecular beams, one of them RPBE), the mean absolute error was 0.41 eV (46% of the mean size) in rev-vdW-DF2, 0.50 (55%) in r²SCAN+rVV10, 0.35 (39%) in optB88-vdW and 0.16 (18%) in RPBE. On average rev-vdW-DF2 put the 7 from the gas 0.56 eV (77%) too low, the 5 splittings on the surface 0.29 eV (31%) too low and the 3 recombinations 0.28 eV (22%) too high. In rev-vdW-DF2, 29 differences between them of over 0.2 eV (0.87 on average) were 58% off, and 86% had the right sign. So rev-vdW-DF2 missed our pass mark (0.2 eV and 25%, with differences under 50% off and 85% right in sign). RPBE met it. Trends between faces are barely tested. No measured case had a halogen, a precursor or a large ligand, or was on Mo or a silicide.", "In all 26 whole reactions that were checked against tabulated enthalpies (of metal halides, carbonyls and RuO₄), all four methods put the way from the gaseous precursor to the film too far uphill, by a mean 1.6 to 1.9 eV a molecule (47% to 57% of the mean size). Their spread doesn't show this error, and how it's shared among the steps is unknown.", "A random 162 steps were searched again on PET-MAD alone, about three times as hard and from another seed. In rev-vdW-DF2 its top was over 0.1 eV lower (about 14% of a typical barrier) in 24, and that much higher in 11. Only 10 of the lower ones were converged saddles that lead to the products, and those were at most 0.5 eV lower.", "As a test of the program alone, VASP made r²SCAN+rVV10 single points on the same structures for 1099 steps of smaller fragments without spin. Its barriers differed from our DFT code's by a mean 0.004 eV (0.6% of their mean size), and by at most 0.03."], "outcome": "The top is a saddle that was converged on DFT's forces, with a negative curvature along its mode. DFT relaxations from its two sides gave the structures before and after it. Those could stop at 0.05 eV/Å, so either may be a shelf and no true minimum.", "top_above_the_reactants_eV": {"rev-vdW-DF2": 0.6, "r²SCAN+rVV10": 0.58, "optB88-vdW": 0.74, "RPBE": 0.96, "range": "0.38 eV, 53% of their mean size (0.16 eV without RPBE)"}, "reaction_energy_eV": {"rev-vdW-DF2": -0.17, "r²SCAN+rVV10": -0.28, "optB88-vdW": 0.02, "RPBE": 0.23, "range": "0.51 eV, 291% of their mean size (0.30 eV without RPBE)", "signs": "differ, but only by RPBE's"}, "rates": {"about": "By transition-state theory, at kT/h over the highest in free energy of the top and the two sides, with no tunnelling, diffusion or count of equivalent paths. Where two fragments meet, a constant is per site, and is to be multiplied by both coverages. The adsorbate's atoms vibrate harmonically on a rigid slab, with imaginary modes and those under 50 cm⁻¹ raised to that, which understates the entropy of what is loosely bound.", "°C": [200, 300, 400], "forward": {"rev-vdW-DF2_zero_point_change_to_the_top_eV": -0.16, "rev-vdW-DF2_prefactor_over_the_top_at_300_°C_per_s": "4.8e+11", "log10_rate_constant_per_s": {"rev-vdW-DF2": [6.9, 7.8, 8.4], "r²SCAN+rVV10": [7.2, 8.0, 8.6], "optB88-vdW": [5.5, 6.6, 7.4], "RPBE": [3.1, 4.7, 5.7], "range": [4.1, 3.3, 2.9], "range_without_RPBE": [1.7, 1.4, 1.2]}}, "backward": {"rev-vdW-DF2_zero_point_change_to_the_top_eV": 0.02, "rev-vdW-DF2_prefactor_over_the_top_at_300_°C_per_s": "9.1e+12", "log10_rate_constant_per_s": {"rev-vdW-DF2": [4.5, 6.0, 7.1], "r²SCAN+rVV10": [3.6, 5.2, 6.4], "optB88-vdW": [5.0, 6.5, 7.5], "RPBE": [5.0, 6.4, 7.4], "range": [1.4, 1.3, 1.1], "range_without_RPBE": [1.4, 1.3, 1.1]}}}, "in_rev-vdW-DF2": {"apart": {"Ru(C2H5)*": "Ru to 4 Ru", "Ru(CH3CH)*": "Ru to 4 Ru; C to 2 Ru; H to 1 Ru", "H*": "H to 3 Ru"}, "along_the_path": {"before": {"eV_against_the_top_on_the_structures_mesh": -0.32, "parting_C2–H4_Å": 1.14, "bonded": "Ru to 4 Ru; C to 1 Ru"}, "top": {"eV_against_the_top_on_the_structures_mesh": 0.0, "parting_C2–H4_Å": 1.57, "bonded": "Ru to 4 Ru; C to 1 Ru; H to 1 Ru"}, "after": {"eV_against_the_top_on_the_structures_mesh": -0.5, "parting_C2–H4_Å": 2.62, "bonded": "Ru to 4 Ru; C to 1 Ru; H to 3 Ru"}}, "at_the_top": {"bonds_to_the_slab_Å": {"Ru1–Ru(s)": [2.41, 2.46, 2.62, 2.74], "C2–Ru(s)": [2.12], "H4–Ru(s)": [1.7]}, "own_bonds_Å": {"Ru1–C2": 2.05, "C2–H3": 1.1, "Ru1–C5": 2.48, "C2–C5": 1.51, "C5–H6": 1.15, "C5–H7": 1.1, "C5–H8": 1.1}, "bader_charge_e": -0.11, "bader_charges_e": {"Ru1": 0.15, "C2": -0.3, "H3": 0.04, "H4": -0.04, "C5": -0.02, "H6": -0.03, "H7": 0.03, "H8": 0.05}, "work_function_eV": {"clean": 5.2, "with_it": 4.3}, "d_band_centre_of_the_bonded_atoms_when_clean_eV": -1.38, "largest_move_of_a_slab_atom_Å": 0.18, "wavenumbers_cm-1": "932i 76 109 131 163 192 236 270 360 506 561 847 945 987 1009 1168 1324 1375 1443 1690 2450 2951 2994 3019", "structure_Å": "Ru1 0.00 0.00 1.54; C2 -1.79 -0.74 2.21; H3 -2.58 -0.08 2.59; H4 -2.78 -1.74 1.49; C5 -1.01 -1.51 3.24; H6 0.11 -1.24 3.19; H7 -1.31 -1.26 4.27; H8 -1.00 -2.59 3.08; Ru(s) 0.81 1.48 -0.24; Ru(s) 0.84 -1.36 -0.27; Ru(s) -1.79 1.46 0.07; Ru(s) -1.79 -1.33 0.17"}}, "run_times": ["a search for a fragment's poses with the learned potential PET-MAD (64 atoms): 526 s on 16 vCPUs (Intel Xeon).", "a search for a step's saddles with the learned potential PET-MAD (64 atoms): 700 s on 16 vCPUs (Intel Xeon).", "rev-vdW-DF2 search for a saddle and its ends in our DFT code, with the learned potential PET-MAD choosing the steps, 2 runs (64 atoms): 336 to 684 s each on 16 vCPUs (AMD EPYC).", "rev-vdW-DF2 relaxation of a slab in our DFT code (56 atoms): 27 s on 16 vCPUs (AMD EPYC).", "rev-vdW-DF2 single point on a slab in our DFT code, with a search for lower electronic states, 3 runs (56 to 64 atoms): 19 to 386 s each on 16 vCPUs (AMD EPYC).", "r²SCAN+rVV10 single point on a slab in our DFT code, with a search for lower electronic states, 2 runs (56 to 64 atoms): 107 to 297 s each on 16 vCPUs (AMD EPYC, Intel Xeon).", "optB88-vdW single point on a slab in our DFT code, with a search for lower electronic states, 2 runs (56 to 64 atoms): 68 to 71 s each on 16 vCPUs (AMD EPYC, Intel Xeon).", "RPBE single point on a slab in our DFT code, with a search for lower electronic states, 2 runs (56 to 64 atoms): 29 to 136 s each on 16 vCPUs (AMD EPYC, Intel Xeon).", "searches for saddles and their ends with a learned potential, and not DFT (64 atoms): 23 s on one shared H100.", "rev-vdW-DF2 force constants of an adsorbate by finite differences in our DFT code, 2 runs (64 atoms): 228 to 745 s each on 16 vCPUs (AMD EPYC, Intel Xeon)."]}